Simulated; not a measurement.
{"formula": "K2GeTe5", "space_group": "I4/mcm", "property": "relaxed structure and formation energy", "method": {"name": "r²SCAN+rVV10", "program": "dft", "known_error": "On compounds with a large volume per atom in our tests, it missed measured formation enthalpies by 0.06 eV per atom and volumes by 1.7% on average. Its competing phases and elements may have used any of our builds. Put on one zero, their energies agreed within 0.13 meV per atom in nine of ten, but about one magnetic run in fifty ended in another state."}, "notes": ["A learned potential took the relaxation's first steps, and DFT finished it. No distortion of lower symmetry was looked for, except any that an order of spins or orbitals brings, so the crystal may be unstable against one.", "The values with spin–orbit coupling rest on a further run, with no atom moved. All the others leave it out.", "The hull is built from a list of measured and predicted phases of these elements, in the same method. Most of those were relaxed by a learned potential and then loosely by DFT, which in a few left the potential's cell as it was.", "A label such as K1 counts that element's sites, in the structure's order.", "The formation energy is relative to bcc K, diamond Ge and trigonal Te.", "Our list of phases has no other structure of this formula, so none was compared."], "caution": "Some of these results are doubtful; see the notes after them.", "structure": {"cell": {"a": 8.397, "c": 15.171}, "sites": [["K", "4a", 0, 0, 0.25], ["K", "4c", 0, 0, 0], ["Ge", "4b", 0, 0.5, 0.25], ["Te", "4d", 0, 0.5, 0], ["Te", "16l", 0.1757, 0.6757, 0.1441]], "relaxed_in": "r²SCAN+rVV10", "before_relaxation": {"source": "a calculated one, made by putting other elements into a structure from the Materials Project or the Crystallography Open Database and relaxing it with the learned potential PET-OMat", "space_group": "I4/mcm", "cell": {"a": 8.7, "c": 15.32}, "sites": [["K", "4a", 0, 0, 0.25], ["K", "4c", 0, 0, 0], ["Ge", "4b", 0, 0.5, 0.25], ["Te", "4d", 0, 0.5, 0], ["Te", "16l", 0.1707, 0.6707, 0.1429]]}}, "values": {"formation_energy_eV_per_atom": -0.585, "energy_above_hull_meV_per_atom": 0, "cohesive_energy_eV_per_atom": 2.89, "band_gap_eV": 0.34, "gap_is_direct": true, "least_direct_gap_eV": 0.34, "density_g_per_cm3": 4.9, "volume_Å3_per_atom": 33.43, "magnetic_order": "none", "formation_energy_with_spin_orbit_eV_per_atom": -0.58, "band_gap_with_spin_orbit_eV": 0.31, "least_direct_gap_with_spin_orbit_eV": 0.31, "dimensions_of_bonding": 3, "is_polar": false, "nearest_neighbours_Å": {"Ge–Te": 2.63, "Te–Te": 3.02, "K–Te": 3.49}, "neighbours": {"K1": "8 Te at 3.49 Å", "K2": "12 Te (8 at 3.79 and 4 at 4.20 Å) and 2 K at 3.79 Å", "Ge": "4 Te at 2.63 Å [GeTe₄ tetrahedron, angles 105 to 112°]", "Te1": "4 Te at 3.02 Å and 4 K at 4.20 Å", "Te2": "1 Ge at 2.63 Å, 1 Te at 3.02 Å (Ge–Te–Te 84°) and 4 K (2 at 3.49 and 2 at 3.79 Å)"}, "lowest_mixture_of_other_formulas": [{"formula": "K2GeTe4", "space_group": "P2_1/c", "share_of_atoms": 0.875, "formation_energy_eV_per_atom": -0.654, "structure_is_from": "the Materials Project"}, {"formula": "Te", "share_of_atoms": 0.125}], "energy_above_that_mixture_meV_per_atom": -13}, "notes_on_the_results": {"notes": ["With a gap as narrow as this crystal's, r²SCAN+rVV10 can put the wrong valley lowest, as it does in Ge.", "The relaxed crystal is itself among the listed phases, one built by analogy with a form of Rb₂SnTe₅.", "No moments survive from a start with parallel spins.", "The band gap is direct, at the zone-boundary point k = (0, 0, 1). Here k is in the reciprocal axes of the conventional cell.", "Spin–orbit coupling changes the gap by at most a third, and on average narrows the direct gaps by under a third of the least one, so the bands are taken not to be inverted by it.", "In r²SCAN+rVV10, a gap as narrow as this crystal's is often half the real one, or less."]}, "run_times": {"relaxation_and_ground_state": ["The learned potential PET-MAD, first guess at the structure, which DFT may not use (16 atoms): 9 s on 4 vCPUs (AMD EPYC).", "r²SCAN+rVV10 single point, 2 runs (16 atoms): 5 s (16 k-points, spin-polarised) and 5 s (75 k-points) on 16 vCPUs (AMD EPYC).", "r²SCAN+rVV10 single point (16 atoms, 3×3×3 k-mesh, spin-polarised, light settings): 3 s on one H100 GPU.", "r²SCAN+rVV10 single point, 2 runs (16 atoms, 3×3×3 k-mesh): 7 s and 10 s (light settings) on 4 vCPUs (Intel Xeon).", "r²SCAN+rVV10 relaxation (16 atoms, 32 k-points, 6 steps): 8 s on 16 vCPUs (AMD EPYC).", "r²SCAN+rVV10 single point with band energies, 2 runs (16 atoms, 75 k-points): 14 s (bands at 51 k-points) and 14 s (bands at 18 k-points) on 16 vCPUs (AMD EPYC).", "r²SCAN+rVV10 single point with band energies (16 atoms, 75 k-points, bands at 38 k-points): 23 s on 4 vCPUs (AMD EPYC 9R45).", "r²SCAN+rVV10+SOC single point with band energies, 2 runs (16 atoms, 3×3×3 k-mesh): 11 s (bands at 7 k-points) and 13 s (with a search for the band edges over many further k-points) on 16 vCPUs (AMD EPYC).", "Together these used 22 vCPU-minutes and 3 s of an H100."]}}